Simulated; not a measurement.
{"formula": "Pr2MgPtO6", "space_group": "P2_1/c", "property": "orbital make-up of the electronic states", "method": {"name": "r²SCAN, with Löwdin's projections of the states", "program": "our DFT code", "known_error": "In our tests on 61 crystals, our DFT code and VASP agreed within 0.05 eV on a centre and 1 point on a share nine times in ten, but another choice of orbitals often changes a share by 10 to 60% of itself, and typically moves a centre by 0.1 eV, or by 0.3 for an early metal's d and 0.7 for a metal's p."}, "notes": ["Our DFT code projects the states on free atoms' orbitals, made orthogonal by Löwdin's method, and our own script averages over energy, so counts and shares are approximate.", "A shell's centre is the mean energy of the middle 80% of its filled states, over all its element's atoms, and its marks are the means around their 10% and 90% points. Its count includes its share of the bonds, so a formally empty shell has one too.", "What a shell has below the lowest energy that is counted, as in the 2s bands of N, O and F, is left out, so its count can be short.", "Energies are from the valence-band top, and states are counted down to −12 eV. A shell may have gaps between its marks, so its centre is a mean and needn't be a level. Weight in a distant band can pull a mark far out, and the centre too.", "The shares of the highest filled and the lowest empty state are means over any states that are degenerate with them. Those within 0.3 eV can differ, since a flatter band nearby can outweigh that state.", "The rest of the states lies in shells that aren't named, such as most elements' outer s, or in no orbital, as between the atoms. Most metals' empty p shells aren't projected on, so their neighbours' counts and shares take in part of that weight.", "The d shell of Pr is wide enough to take in part of the neighbours' states, so its weight in the filled states can be too high.", "These states are calculated without spin–orbit coupling, which would split Pt 5d.", "The remaining notes are on the crystal's structure and ground state.", "Pr is calculated as trivalent, with its 4f electrons held in the core, so their moment and levels are left out. Its PAW file is pslibrary's, regenerated with an added f projector that was set by agreement with VASP.", "Pr's filled 4f level can really lie above the anions' bands, and narrow the gap greatly.", "The gap in r²SCAN is usually too narrow, unless a real 4f level lies inside it.", "With spin–orbit coupling a gap in r²SCAN is usually too narrow, so it needn't be nearer the real one than the gap without.", "The ground state's values with spin–orbit coupling are our DFT code's without it, plus the changes that VASP finds in r²SCAN, since our DFT code can't add it with our PAW files that hold 4f electrons in the core."], "caution": "The crystal's structure or ground state is in some doubt; see the notes after the results.", "values": {"filled_shells": {"Pr 5d": {"electrons_per_atom": 1.2, "centre_eV": -3.45, "lower_mark_eV": -5.7, "upper_mark_eV": -1.2}, "Pt 5d": {"electrons_per_atom": 7.6, "centre_eV": -3.76, "lower_mark_eV": -6.1, "upper_mark_eV": -0.4}, "O 2p": {"electrons_per_atom": 5.0, "centre_eV": -3.04, "lower_mark_eV": -5.7, "upper_mark_eV": -1.0}}, "shares_within_0.3_eV_of_the_valence_band_top_percent": {"O 2p": 56, "Pt 5d": 39, "Pr 5d": 3, "the rest": 2}, "shares_within_0.3_eV_of_the_conduction_band_bottom_percent": {"Pt 5d": 46, "O 2p": 36, "Pr 5d": 5, "the rest": 13}, "shares_of_the_highest_filled_state_percent": {"O 2p": 58, "Pt 5d": 38, "Pr 5d": 2, "the rest": 1}, "shares_of_the_lowest_empty_state_percent": {"Pt 5d": 47, "O 2p": 33, "Pr 5d": 5, "the rest": 16}}, "structure": {"cell": {"a": 5.52, "b": 5.681, "c": 9.609, "beta": 124.99}, "sites": [["Pr", "4e", 0.2629, 0.0539, 0.7497], ["Mg", "2a", 0, 0, 0], ["Pt", "2d", 0.5, 0, 0.5], ["O", "4e", 0.1636, 0.0231, 0.2518], ["O", "4e", 0.2543, 0.7051, 0.0468], ["O", "4e", 0.3453, 0.2094, 0.0473]], "relaxed_in": "r²SCAN", "starting_structure": "a calculated one from the Materials Project"}, "ground_state": {"method": "r²SCAN", "program": "our DFT code", "energy_above_hull_meV_per_atom": 0, "magnetic_order_without_4f_moments": "none"}, "notes_on_the_results": {"notes": ["The remaining notes are on the crystal's structure and ground state.", "The ground state's band edges weren't searched for again with spin–orbit coupling, so its gap with that may be too wide."]}, "run_times": {"this_property": ["Our DFT code, r²SCAN single point with density of states (20 atoms, 100 k-points, 700-point k-mesh for the density of states): 60 s on 16 vCPUs (Intel Xeon)."]}}